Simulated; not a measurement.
{"formula": "Zr5Sn3", "space_group": "P6_3/mcm", "property": "relaxed structure and ground state", "method": {"name": "MS2", "program": "VASP 6.6.1", "in_general": "The crystal is relaxed with density functional theory in VASP, a plane-wave PAW code, using MS2, a meta-GGA functional, with spin. DFT starts from a learned potential's guess (PET-MAD or PET-OMat) where that lies near the starting structure, and from the starting structure too where the guess goes far. A few collinear magnetic orders are tried wherever a moment survives, and the relaxation keeps the starting symmetry unless such an order lowers it. All this is at 0 K, for perfectly ordered crystals, without zero-point energy, spin–orbit coupling, a Hubbard U or long-range dispersion forces. VASP gives the energies, forces and stresses, and our own optimiser moves the atoms and the cell, with the stress corrected for the finite cutoff. In our tests, runs on one structure settled in states up to 0.17 eV per atom apart, and volumes were up to 8% too small."}, "values": {"volume_Å3_per_atom": 22.4, "density_g_per_cm3": 7.53, "formation_energy_eV_per_atom": -0.689, "band_gap_eV": 0.0, "magnetic_order": "none"}, "structure": {"cell": {"a": 8.472, "c": 5.766}, "sites": [["Zr", "4d", "1/3", "2/3", 0], ["Zr", "6g", 0.2477, 0, 0.25], ["Sn", "6g", 0.6072, 0, 0.25]], "relaxed_in": "MS2", "starting_structure": "a calculated one from the Materials Project", "before_relaxation": {"space_group": "P6_3/mcm", "cell": {"a": 8.524, "c": 5.798}, "sites": [["Zr", "4d", "1/3", "2/3", 0], ["Zr", "6g", 0.2493, 0, 0.25], ["Sn", "6g", 0.6092, 0, 0.25]]}}, "notes_on_the_results": {"notes": ["Relaxed Zr₅Sn₃: space group P6_3/mcm, 16 atoms in the primitive cell, 22.40 Å³ per atom, 7.53 g/cm³", "Neighbours: Zr1 has 8 Zr (2 at 2.88 and 6 at 3.55 Å) and 6 Sn at 2.98 Å. Zr2 has 5 Sn (2 at 2.91, 1 at 3.05 and 2 at 3.13 Å) and 10 Zr (4 at 3.55, 4 at 3.57 and 2 at 3.63 Å). Sn has 9 Zr at 2.91 to 3.13 Å and 2 Sn at 3.41 Å.", "Formation energy: −0.689 eV per atom, from hcp Zr (space group P6_3/mmc) and white Sn (space group I4_1/amd; MS2 puts this form 43 meV per atom lower than grey Sn).", "Magnetism: no moments. No lower state came from starting with parallel spins.", "Band gap (MS2): none, so it is a metal. The density of states at the Fermi level, averaged over about 0.1 eV, is 0.48 per eV per atom."]}, "run_times": {"this_calculation": ["VASP, MS2 single point, 3 runs (16 atoms, light settings): from 10 min (36 k-points, spin-polarised) to 39 min (96 k-points, spin-polarised) on 4 vCPUs, summing to 60 min.", "VASP, MS2 single point (16 atoms, 175 k-points): 6.9 min on 16 vCPUs (AMD EPYC).", "The learned potential PET-OMat, finite-difference Hessian to precondition DFT's relaxation (16 atoms): 10 s on 4 vCPUs (AMD EPYC).", "VASP, MS2 relaxation (16 atoms, 80 k-points, 4 steps): 10 min on 16 vCPUs (Intel Xeon).", "VASP, MS2 single point with band energies (16 atoms, 175 k-points, bands at 64 k-points): 16 min on 16 vCPUs (Intel Xeon).", "Together these used 13 vCPU-hours."]}}